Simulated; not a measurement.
{"formula": "RbKTcCl6", "space_group": "P-31c", "property": "effective masses", "method": {"name": "r²SCAN+rVV10 without spin–orbit coupling or phonons, as the bare bands' conductivity masses, averaged over each edge's carriers at 300 K", "program": "The DFT code and BoltzTraP2 26.3.1"}, "notes": ["A carrier's mass is the harmonic mean over directions.", "The distance to the next band is the least at one k-point, among the states within 0.1 eV of the edge.", "The masses are averaged over magnetic domains.", "The moments are held in their order, which a real crystal may have lost at 300 K. Another order, even of nearly the same energy, can halve or double a heavy mass.", "The remaining notes are on the crystal's structure and ground state.", "Without a U, the gap in r²SCAN+rVV10 of a compound with moments on an open d shell can be several times too narrow.", "r²SCAN+rVV10 can choose the wrong magnetic order, or give one to a crystal that really has none."], "caution": "Some of these results are doubtful; see the notes after them.", "structure": {"cell": {"a": 7.498, "c": 11.516}, "sites": [["Rb", "2b", 0, 0, 0], ["K", "2c", "1/3", "2/3", 0.25], ["Tc", "2d", "2/3", "1/3", 0.25], ["Cl", "12i", 0.0741, 0.4116, 0.6312]], "relaxed_in": "r²SCAN+rVV10", "starting_structure": "a calculated one from the Alexandria database"}, "values": {"electron_mass_mₑ": 28, "electron_masses_by_direction_mₑ": {"in the ab plane": 27, "along c": 31}, "electron_density_of_states_mass_mₑ": 11, "effective_density_of_conduction_states_at_300_K_per_cm3": 8.5e+20, "distance_to_the_next_conduction_band_of_its_spin_eV": 0.0, "hole_mass_mₑ": 20, "hole_masses_by_direction_mₑ": {"in the ab plane": 22, "along c": 17}, "hole_density_of_states_mass_mₑ": 9.8, "effective_density_of_valence_states_at_300_K_per_cm3": 7.7e+20, "distance_to_the_next_valence_band_of_its_spin_eV": 0.0}, "ground_state": {"method": "r²SCAN+rVV10", "program": "dft", "energy_above_hull_meV_per_atom": 93, "magnetic_order": "antiferromagnetic"}, "notes_on_the_results": {"notes": ["The magnetic cell is twice as large as the crystal's primitive cell. That folds the bands, so the next band can be the same one, brought from another wavevector.", "The interpolation failed our checks on a uniform k-mesh of 54 points, so these masses are from one of 144, with any finer points near the band edges.", "The remaining notes are on the crystal's structure and ground state.", "The spins lie 7.2 Å or more apart and hardly couple, so they would be paramagnetic at all but the lowest temperatures."], "on_the_method": {"known_error": "We have no test on magnets or on bands as narrow as its electrons' and holes', whose masses depend strongly on the functional, and whose real carriers often hop as small polarons."}}, "run_times": {"this_property": ["r²SCAN+rVV10 single point with band energies, 14 runs (36 atoms, 48 k-points, spin-polarised): from 96 s to 9.4 min (both of those: bands at 160 k-points) on 16 vCPUs, summing to 59 min.", "BoltzTraP2, band interpolation and Boltzmann transport, 2 runs (36 atoms, 24 bands): 5 s (91 irreducible k-points) and 11 s (429 irreducible k-points) on 4 vCPUs (Intel Xeon).", "Together these used 16 vCPU-hours."]}}